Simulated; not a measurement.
{"formula": "CuIn3", "space_group": "Pnma", "property": "electric field gradients and quadrupole couplings", "method": {"name": "r²SCAN", "program": "dft", "known_error": "In our tests on 74 crystals, 83 quadrupole couplings of various elements lay typically 10% from the measured ones, and within 25% four times in five, though small ones can be far off."}, "notes": ["The gradients are for atoms at rest. Vzz is the tensor's principal value of largest size. A coupling is the size of eQVzz/h, for the isotope's tabulated quadrupole moment Q (Stone, IAEA, INDC(NDS)-0833, 2021). A site's number counts its element's sites in the structure's order.", "Spin–orbit coupling is left out, which can move the gradients at and beside In. In our tests it moved some heavy elements' by next to nothing, and Bi's in Bi₂Se₃ by over half."], "caution": "Some of these results are doubtful; see the notes after them.", "structure": {"cell": {"a": 7.004, "b": 8.347, "c": 5.928}, "sites": [["Cu", "4c", 0.1298, 0.25, 0.0462], ["In", "4c", 0.4949, 0.25, 0.8906], ["In", "8d", 0.1792, 0.5535, 0.8533]], "relaxed_in": "r²SCAN", "starting_structure": "a calculated one from the Alexandria database"}, "values": {"sites": {"Cu": {"Vzz_1e21_V_per_m2": 0.63, "asymmetry": 0.81, "Vzz_axis": "towards a neighbouring In", "isotope": "63Cu", "quadrupole_coupling_size_MHz": 3.33, "highest_NQR_line_MHz": 1.84}, "In1": {"Vzz_1e21_V_per_m2": -8.62, "asymmetry": 0.33, "isotope": "115In", "quadrupole_coupling_size_MHz": 161, "highest_NQR_line_MHz": 26.6}, "In2": {"Vzz_1e21_V_per_m2": 6.01, "asymmetry": 0.77, "isotope": "115In", "quadrupole_coupling_size_MHz": 112, "highest_NQR_line_MHz": 17.8}}}, "ground_state": {"method": "r²SCAN", "program": "dft", "energy_above_hull_meV_per_atom": 79, "magnetic_order": "none"}, "notes_on_the_results": {"notes": ["At Cu, a coarser mesh of k-points changes the gradient by 22%.", "By Löwdin's projections, Cu's d orbitals hold 9.74 electrons, and dxy + dx²−y² − (dxz + dyz)/2 − dz² is −0.02, with z along the axis of Vzz. These counts move charge from anions to cations, so they compare only between sites with like neighbours, and to about 0.03 electron. A positive imbalance makes Vzz more positive, but uneven p orbitals, which aren't counted, often outweigh it.", "At In1 and In2, a coarser mesh of k-points may change the gradient by up to a quarter, or by 0.04 × 10²¹ V/m² where it is small.", "Where the asymmetry is near 1, Vzz's sign and axis say little."]}, "run_times": {"this_property": ["r²SCAN single point with electric field gradients, 2 runs (16 atoms): 35 s (560 k-points) and 37 s (240 k-points) on 16 vCPUs (Intel Xeon).", "r²SCAN single point (16 atoms, 240 k-points): 31 s on 16 vCPUs (Intel Xeon).", "Together these used 27 vCPU-minutes."]}}